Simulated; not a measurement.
{"formula": "TiTe", "space_group": "P-6m2", "property": "Bader charges", "method": {"name": "r²SCAN, with Bader's analysis of the density", "program": "our DFT code", "known_error": "In our tests on over 100 crystals, our DFT code's and VASP's mean charges of an element differed by 0.01 e in the median, and by about 0.3 e at most, in perchlorates, where our DFT code's match a calculation with all the electrons."}, "notes": ["A Bader charge is not an oxidation state: in a salt it's usually smaller, and in an alloy it also counts how the atoms share the space.", "Our own script averages the atoms' charges, and gives any maximum of the density on a bond between two like atoms of a non-metal or metalloid to those atoms.", "Electrons between the atoms, as in an electride, count as an atom's unless the density has a maximum there.", "The values leave out spin–orbit coupling."], "caution": "The crystal's structure or ground state is in some doubt; see the notes after the results.", "structure": {"cell": {"a": 3.673, "c": 3.636}, "sites": [["Ti", "1a", 0, 0, 0], ["Te", "1d", "1/3", "2/3", 0.5]], "relaxed_in": "r²SCAN", "starting_structure": "a calculated one from the Open Quantum Materials Database"}, "values": {"mean_charges_e": {"Ti": 1.21, "Te": -1.21}, "mean_basin_volumes_Å3": {"Ti": 12.8, "Te": 29.7}}, "ground_state": {"method": "r²SCAN", "program": "our DFT code", "energy_above_hull_meV_per_atom": 111, "magnetic_order": "none"}, "notes_on_the_results": {"notes": ["The remaining notes are on the crystal's structure and ground state.", "Another structure of this formula, one built by analogy with a form of ZrTe, in space group Pnma, lies 68 meV per atom below the crystal."]}, "run_times": {"this_property": ["Our DFT code, r²SCAN single point with Bader charges (2 atoms, 18×18×18 k-mesh): 14 s on 4 vCPUs (AMD EPYC)."]}}